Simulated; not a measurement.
{"formula": "Tl2CuPaSe4", "space_group": "P2/m", "property": "a calculation that gave no result", "of": {"calculation": "an absorption spectrum with spin–orbit coupling", "settings": {"gap": "HSE06", "wavelength": 589, "thickness": 500}}, "method": {"name": "an absorption spectrum with spin–orbit coupling, for the crystal as relaxed in r²SCAN+rVV10", "program": "dft"}, "notes": ["The remaining notes are on the crystal's structure and ground state.", "Few compounds of Pa have been made, so a missing competing phase is likelier than usual.", "The ground state's two gaps alone don't show whether spin–orbit coupling has inverted the bands.", "r²SCAN+rVV10 puts Cu's and Ag's filled d levels too high, so such a compound's gap is typically 0.6 to 1.1 eV too narrow, and can close.", "With spin–orbit coupling a gap in r²SCAN+rVV10 is usually too narrow, unless the bands are inverted, so it needn't be nearer the real one than the gap without."], "structure": {"cell": {"a": 6.371, "b": 4.196, "c": 8.175, "beta": 107.08}, "sites": [["Tl", "1a", 0, 0, 0], ["Tl", "1e", 0.5, 0.5, 0], ["Cu", "1f", 0, 0.5, 0.5], ["Pa", "1g", 0.5, 0, 0.5], ["Se", "2m", 0.242, 0, 0.7061], ["Se", "2n", 0.2457, 0.5, 0.3057]], "relaxed_in": "r²SCAN+rVV10", "starting_structure": "a calculated one from the Alexandria database"}, "ground_state": {"method": "r²SCAN+rVV10", "program": "dft", "energy_above_hull_meV_per_atom": 72, "magnetic_order": "none"}, "notes_on_the_results": {"notes": ["It stopped with an error."]}, "run_times": {"this_calculation": ["r²SCAN single point, 2 runs (8 atoms): 8 s (50 k-points) and 17 s (180 k-points) on 4 vCPUs (Intel Xeon).", "r²SCAN single point with band energies (8 atoms, 120 k-points, bands at 185 k-points): 10 s on 16 vCPUs (Intel Xeon).", "r²SCAN single point with band energies (8 atoms, 120 k-points, bands at 19 k-points): 16 s on 4 vCPUs (Intel Xeon).", "r²SCAN+SOC single point with band energies (8 atoms, 80 k-points, with a search for the band edges over many further k-points): 18 s on 16 vCPUs (Intel Xeon).", "r²SCAN+SOC ground state and band symmetries (8 atoms, 96 k-points): 64 s on 16 vCPUs (Intel Xeon).", "r²SCAN+SOC single point with independent-particle optics, stopped by an error, 2 runs (8 atoms, 200 k-points, 1,600-point k-mesh for the optics, 102 empty bands): 11 to 12 min each on 16 vCPUs (AMD EPYC).", "r²SCAN+SOC single point with independent-particle optics, stopped by an error (8 atoms, 200 k-points, 1,600-point k-mesh for the optics, 102 empty bands): 7.9 min on 32 vCPUs (AMD EPYC).", "r²SCAN single point with independent-particle optics (8 atoms, 200 k-points, 1,600-point k-mesh for the optics, 112 bands): 48 s on 16 vCPUs (Intel Xeon).", "Together these used 11 vCPU-hours."]}}